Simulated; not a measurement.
{"formula": "Ba3Au3As2", "space_group": "Cmcm", "property": "relaxed structure and formation energy", "method": {"name": "r²SCAN+rVV10", "program": "dft"}, "notes": ["A learned potential took the relaxation's first steps, and DFT finished it. No distortion of lower symmetry was looked for, except any that an order of spins or orbitals brings, so the crystal may be unstable against one.", "The values with spin–orbit coupling rest on a further run, with no atom moved. All the others leave it out.", "The hull is built from a list of measured and predicted phases of these elements, in the same method. Most of those were relaxed by a learned potential and then loosely by DFT, which in a few left the potential's cell as it was.", "In our tests the cohesive energies of 22 transition metals missed by 0.4 eV per atom on average, and a compound carries its elements' errors in proportion.", "The states at the Fermi level are averaged over about 0.1 eV.", "A label such as Ba1 counts that element's sites, in the structure's order.", "The formation energy is relative to bcc Ba, fcc Au and grey As.", "Our list of phases has no other structure of this formula, so none was compared."], "values": {"formation_energy_eV_per_atom": -0.954, "energy_above_hull_meV_per_atom": 86, "cohesive_energy_eV_per_atom": 3.98, "band_gap_eV": 0.0, "states_at_fermi_level_per_eV_per_atom": 0.26, "unenhanced_sommerfeld_coefficient_mJ_per_K2_per_mol_of_atoms": 0.6, "density_g_per_cm3": 8.14, "volume_Å3_per_atom": 29.39, "magnetic_order": "none", "formation_energy_with_spin_orbit_eV_per_atom": -0.949, "band_gap_with_spin_orbit_eV": 0.0, "states_at_fermi_level_with_spin_orbit_per_eV_per_atom": 0.26, "dimensions_of_bonding": 3, "is_polar": false, "nearest_neighbours_Å": {"Au–As": 2.56, "Ba–Au": 3.34, "Ba–As": 3.38}, "neighbours": {"Ba1": "5 Au (3 at 3.34 and 2 at 3.51 Å) and 4 As at 3.38 Å", "Ba2": "4 As (1 at 3.43, 2 at 3.45 and 1 at 3.46 Å) and 7 Au (2 at 3.44, 3 at 3.48 and 2 at 3.62 Å)", "Au1": "2 As at 3.22 Å and 7 Ba (1 at 3.34, 2 at 3.51 and 4 at 3.62 Å)", "Au2": "2 As at 2.56 Å, 1 Au at 2.81 Å and 6 Ba (1 at 3.34, 2 at 3.44 and 3 at 3.48 Å)", "As": "3 Au (2 at 2.56 and 1 at 3.22 Å, the nearest two 123° apart) and 6 Ba at 3.38 to 3.46 Å"}, "lowest_mixture_of_other_formulas": [{"formula": "BaAuAs", "space_group": "P6_3/mmc", "share_of_atoms": 0.562, "formation_energy_eV_per_atom": -1.08, "structure_is_from": "the Materials Project"}, {"formula": "BaAu2", "space_group": "P6/mmm", "share_of_atoms": 0.263, "formation_energy_eV_per_atom": -0.771, "structure_is_from": "the Materials Project"}, {"formula": "Ba8AuAs5", "space_group": "I-4", "share_of_atoms": 0.175, "formation_energy_eV_per_atom": -1.316, "structure_is_from": "Alexandria"}], "energy_above_that_mixture_meV_per_atom": 86}, "structure": {"cell": {"a": 4.503, "b": 12.066, "c": 17.311}, "sites": [["Ba", "4c", 0, 0.1026, 0.25], ["Ba", "8f", 0, 0.3673, 0.0891], ["Au", "4c", 0, 0.8259, 0.25], ["Au", "8f", 0, 0.0823, 0.0573], ["As", "8f", 0, 0.3475, 0.6085]], "relaxed_in": "r²SCAN+rVV10", "before_relaxation": {"source": "a calculated one from the Alexandria database", "space_group": "Cmcm", "cell": {"a": 4.564, "b": 12.27, "c": 17.707}, "sites": [["Ba", "4c", 0, 0.1028, 0.25], ["Ba", "8f", 0, 0.3664, 0.0871], ["Au", "4c", 0, 0.826, 0.25], ["Au", "8f", 0, 0.081, 0.0579], ["As", "8f", 0, 0.3485, 0.6094]]}}, "notes_on_the_results": {"notes": ["Through its 4 As, each Ba shares edges with 4 Ba, and corners with 12 Ba (Ba–As–Ba 81 to 138°). That count leaves out Au.", "No lower state came from starting with parallel spins.", "Its electrons could fill whole bands, but these overlap the next by at least 1.28 eV."], "on_the_method": {"known_error": "On compounds with a large volume per atom in our tests, it missed measured formation enthalpies by 0.06 eV per atom and volumes by 1.7% on average. Its competing phases and elements may have used any of our builds. Put on one zero, their energies agreed within 0.13 meV per atom in nine of ten, but about one magnetic run in fifty ended in another state."}}, "run_times": {"relaxation_and_ground_state": ["The learned potential PET-MAD, first guess at the structure, which DFT may not use (16 atoms): 12 s on 4 vCPUs (AMD EPYC).", "r²SCAN+rVV10 single point (16 atoms, 24 k-points, spin-polarised): 18 s on 4 vCPUs (AMD EPYC).", "r²SCAN+rVV10 single point, 4 runs (16 atoms): from 12 s (96 k-points, light settings) to 32 s (96 k-points, spin-polarised, light settings) on 16 vCPUs (Intel Xeon), summing to 80 s.", "r²SCAN+rVV10 relaxation (16 atoms, 96 k-points, 6 steps): 14 s on 16 vCPUs (AMD EPYC).", "r²SCAN+rVV10 single point with band energies (16 atoms, 120 k-points, bands at 112 k-points): 19 s on 16 vCPUs (AMD EPYC).", "r²SCAN+rVV10 single point with density of states (16 atoms, 54 k-points, 432-point k-mesh for the density of states): 29 s on 16 vCPUs (Intel Xeon).", "r²SCAN+rVV10+SOC single point with density of states (16 atoms, 54 k-points, 432-point k-mesh for the density of states): 2.1 min on 16 vCPUs (Intel Xeon).", "Together these used 73 vCPU-minutes."]}}